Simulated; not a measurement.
{"formula": "SrTa2O6", "space_group": "Pnma", "property": "an insulator's gap by self-consistent GW, the same whatever the starting functional", "method": {"name": "QSGW, starting from the crystal as relaxed in r²SCAN", "program": "VASP 6.6.1; our DFT code", "as_run": ["QSGW, by VASP on top of our DFT code's G₀W₀, on the structure that r²SCAN relaxed in our DFT code, without spin–orbit coupling or phonons. Starting from HSE06, the levels and orbitals are iterated in both G and the screening."], "by_quantity": ["band gap, least direct gap: QSGW"], "in_general": "Quasiparticle self-consistent GW iterates the levels and orbitals until they reproduce themselves, so it doesn't depend on the starting functional. Its screening lacks the attraction between electrons and holes and is too weak, so its gaps were 0.55 eV wider than measured ones on average over 154 crystals (Großmann and colleagues, 2025). Spin–orbit coupling and phonons, which both narrow gaps, are left out. Our DFT code calculates the first step and VASP the further cycles. Our own scripts extrapolate the first step in plane waves and k-points, add the cycles' change, corrected for their coarse mesh, and interpolate onto denser bands."}, "notes": ["QSGW, by VASP on top of our DFT code's G₀W₀, on the structure that r²SCAN relaxed in our DFT code, without spin–orbit coupling or phonons. Starting from HSE06, the levels and orbitals are iterated in both G and the screening."], "structure": {"cell": {"a": 11.044, "b": 7.638, "c": 5.625}, "sites": [["Sr", "4c", 0.0394, 0.25, 0.0378], ["Ta", "8d", 0.1426, 0.5043, 0.5354], ["O", "4c", 0.1461, 0.25, 0.4695], ["O", "4c", 0.3702, 0.25, 0.1384], ["O", "8d", 0.0242, 0.5337, 0.2819], ["O", "8d", 0.2134, 0.0489, 0.859]], "relaxed_in": "r²SCAN", "starting_structure": "a measured one from the Crystallography Open Database"}, "values": {"band_gap_by_QSGW_in_eV": 6.49, "least_direct_gap_by_QSGW_in_eV": 6.49}, "notes_on_the_results": {"notes": ["Band gap by QSGW: 6.49 eV, direct, at Γ. Other k-points, in another valley or along a flat band, lie so near an edge in energy that whether the gap is direct is too close to tell. Taken at face value, the valence band is 0.02 eV lower at a point near k = (0.33, 0.17, 0.08) than at Γ. Here k is in the reciprocal axes of the conventional cell.", "Between the two edge states HSE06 gives a gap of 4.86 eV, one step of GW from it gives 5.68 and QSGW gives 6.49.", "Spin–orbit coupling narrows r²SCAN's gap by 0.03 eV, which isn't included."], "on_the_method": {"caveats": ["The numerical error is about ±0.11 eV, its largest part from the first step's extrapolations."], "uncertainty_of_the_calculation": {"band gap": "0.11 eV"}}}, "run_times": {"this_calculation": ["Our DFT code, G₀W₀@HSE06 quasiparticle energies with their ground state (36 atoms, 8 k-points, 1,221 bands, 100 eV screening cutoff): 67 s on 16 vCPUs (AMD EPYC).", "Our DFT code, G₀W₀@HSE06 quasiparticle energies with their ground state (36 atoms, 16 k-points, 1,221 bands, 100 eV screening cutoff): 1.9 min on 60 vCPUs (AMD EPYC).", "Our DFT code, G₀W₀@r²SCAN quasiparticle energies with their ground state, 2 runs (36 atoms, 2 k-points): 45 s (1,221 bands, 100 eV screening cutoff) and 84 s (1,359 bands, 105 eV screening cutoff) on 4 vCPUs (AMD EPYC).", "Our DFT code, G₀W₀@r²SCAN quasiparticle energies with their ground state (36 atoms, 2 k-points, 2,484 bands, 165 eV screening cutoff): 4.0 min on 16 vCPUs (Intel Xeon).", "Our DFT code, G₀W₀@r²SCAN quasiparticle energies with their ground state (36 atoms, 2 k-points, 4,717 bands, 260 eV screening cutoff): 3.9 min on 60 vCPUs (AMD EPYC).", "Our DFT code, r²SCAN single point with band energies (36 atoms, 24 k-points, bands at 2 k-points): 19 s on 4 vCPUs (AMD EPYC).", "Our DFT code, r²SCAN+SOC single point with band energies (36 atoms, 24 k-points, with a search for the band edges over many further k-points): 36 s on 16 vCPUs (AMD EPYC)."]}}